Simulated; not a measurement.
{"formula": "Ag2SiTe3", "space_group": "Cc", "property": "large polarons", "method": {"name": "r²SCAN+rVV10, by Fröhlich's model and Feynman's solution of it, from the band masses, the Born charges and the vibrations at Γ, with the response to a field in r²SCAN", "program": "dft", "known_error": "In our tests on six simple semiconductors and halides, the electrons' coupling lay within 20% of the value that follows from measurements in five (listed by Devreese, arXiv:cond-mat/0004497) and was half of it in CuCl (whose measured phonon we took from memory), and holes, edges of d or f bands and compounds of Pb, Bi or Po weren't tested."}, "notes": ["Spin–orbit coupling is left out. Where an edge is made of the levels of Te, other than s levels, it can change that carrier's mass severalfold, and the other values change with the mass.", "Masses are in electron masses, at the polar phonons' energy from each band edge, and α is the Fröhlich coupling. The model leaves out short-range forces, which can trap a carrier whatever its α.", "Here k is in the reciprocal vectors of the cell that is given.", "The remaining notes are on the crystal's structure and ground state.", "r²SCAN+rVV10 puts Cu's and Ag's filled d levels too high, so such a compound's gap is typically 0.6 to 1.1 eV too narrow, and can close.", "With spin–orbit coupling a gap in r²SCAN+rVV10 is usually too narrow, so it needn't be nearer the real one than the gap without."], "caution": "Some of these results are doubtful; see the notes after them.", "structure": {"cell": {"a": 7.431, "b": 13.48, "c": 7.399, "beta": 105.87}, "sites": [["Ag", "4a", 0, 0.0958, 0], ["Ag", "4a", 0.0325, 0.2654, 0.5385], ["Si", "4a", 0.0421, 0.42, 0.0421], ["Te", "4a", 0.3884, 0.4161, 0.1143], ["Te", "4a", 0.3988, 0.0695, 0.1777], ["Te", "4a", 0.4135, 0.2321, 0.6507]], "relaxed_in": "r²SCAN+rVV10", "starting_structure": "a guess, made by putting other elements into another crystal's structure, and relaxing or resizing it with learned potentials"}, "values": {"electron_frohlich_coupling": null, "electron_polaron_binding_meV": null, "electron_polaron_mass_m_e": null, "hole_frohlich_coupling": null, "hole_polaron_binding_meV": null, "hole_polaron_mass_m_e": null, "mean_longitudinal_polar_phonon_meV": null}, "ground_state": {"method": "r²SCAN+rVV10", "program": "dft", "energy_above_hull_meV_per_atom": 21, "magnetic_order": "none"}, "notes_on_the_results": {"notes": ["A polar vibration is so soft that the coupling depends on small errors in the forces. The lowest polar one lies at 16 cm⁻¹, and its kinetic energy is 59% Ag and 40% Te. Adding (2.5 meV)² to the square of each vibration's energy changes the coupling by more than our limit of 8%.", "ε∞ is 10.78 and ε₀ is 12.8, and 1/ε∞ − 1/ε₀, as a mean over directions, is 0.0144. The longitudinal polar modes that screen most lie between 7 and 47 meV. One mean stands for them only roughly. Of all this, only ε∞ counts as a value.", "Electrons, at Γ: the conductivity mass is 0.11, and α uses ⟨√m⟩² = 0.11. Summed over the polar modes, α is 0.14, and with a mean phonon of 18 meV the length √(ħ/2mω) is 42.6 Å. The polaron is bound by 2.6 meV, and its mass is 0.12. None of these numbers for the electrons counts as a value, since they rest on that soft vibration.", "Holes, at Γ: the conductivity mass is 0.26, and α uses ⟨√m⟩² = 0.42. Summed over the polar modes, α is 0.29, and with a mean phonon of 17 meV the length √(ħ/2mω) is 22.9 Å. The polaron is bound by 5.1 meV, and its mass is 0.28. With the band's anisotropy, the coupling is taken to add to the polaron's mass as α = 0.47 would in a round band. By direction and band, the masses run from about 0.084 to 2.3 or more, so one mass stands for them only roughly. Another valley at the zone-boundary point k = (0, 1, 0), 0.11 eV further from the gap, is left out. None of these numbers for the holes counts as a value, since they rest on that soft vibration.", "The lowest vibration at Γ, at 16 cm⁻¹, is too near zero to tell whether the crystal would distort.", "With so narrow a calculated gap, ε∞ and a light band's mass can be far off, and the polarons' values with them.", "The remaining notes are on the crystal's structure and ground state.", "Another structure of this formula, one built by analogy with a form of Ag₂SiS₃, in space group P2_1/c, lies 6 meV per atom below the crystal."]}, "run_times": {"this_property": ["r²SCAN+rVV10 finite-difference Γ-point phonons with their ground state (12 atoms, 5×5×5 k-mesh): 8.6 min on 16 vCPUs (AMD EPYC).", "r²SCAN DFPT permittivity and Born charges with their ground state (12 atoms, 5×5×5 k-mesh, further k-points of its own for the field's response): 4.7 min on 16 vCPUs (AMD EPYC).", "r²SCAN+rVV10 single point with band energies, 4 runs (12 atoms, 80 k-points): from 14 s (bands at 16 k-points) to 29 s (bands at 105 k-points) on 16 vCPUs (AMD EPYC), summing to 73 s.", "Together these used 3.9 vCPU-hours."]}}